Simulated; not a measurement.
{"formula": "RbKAgF6", "space_group": "Cm", "property": "magnetocrystalline anisotropy and orbital moments", "method": {"name": "r²SCAN with spin–orbit coupling, by second variation with a local stand-in for r²SCAN's exchange–correlation kernel in the spins' response", "program": "dft", "known_error": "Our tests hardly cover such a crystal, and so don't give its error."}, "notes": ["Orbital moments are means over a site's atoms, within atomic spheres, in second variation, and positive where parallel to the atom's spin.", "With 4d and 5d ions we have set three insulators against measurements, whose sizes are uncertain by a factor of two or three. For SrRu₂O₆ and NaOsO₃ r²SCAN gave the measured easy axis, but a smaller size, by up to about five times, or fifteen with canting left out. For (NH₄)₂ReF₆, with rubidium standing in for its ammonium, it gave about twice the size that a powder's susceptibility suggests, and the other sign.", "The finest k-mesh has 512 points, with 158 empty bands and a smearing of 0.05 eV.", "The anisotropy is for 0 K, and includes the dipolar energy. We haven't tested the orbital moments against measurements.", "An element's sites are numbered as they come in the structure.", "The remaining notes are on the crystal's structure and ground state.", "r²SCAN can choose the wrong magnetic order, or give one to a crystal that really has none."], "caution": "Some of these results are doubtful; see the notes after them.", "values": {"anisotropy_constant_MJ_per_m3": 0.19, "anisotropy_energy_meV_per_magnetic_atom": 0.17, "easy_axis": "[304]", "hard_axis": "[−0.27 0 1]", "direction_is_clear_of_the_known_error": null, "orbital_moments_μB": {"spins along [304]": {"Ag": 0.004, "F1": 0.0, "F2": 0.0}, "spins along b": {"Ag": 0.063, "F1": -0.004, "F2": -0.004}}}, "structure": {"cell": {"a": 10.416, "b": 5.764, "c": 4.718, "beta": 90.13}, "sites": [["Rb", "2a", 0, 0, 0], ["K", "2a", 0.3441, 0, 0.5614], ["Ag", "2a", 0.6709, 0, 0.2842], ["F", "2a", 0.4946, 0, 0.0638], ["F", "2a", 0.844, 0, 0.5115], ["F", "4b", 0.0966, 0.259, 0.5138], ["F", "4b", 0.2466, 0.2573, 0.0585]], "relaxed_in": "r²SCAN", "starting_structure": "a calculated one from the Alexandria database"}, "ground_state": {"method": "r²SCAN", "program": "dft", "energy_above_hull_meV_per_atom": 4, "magnetic_order": "antiferromagnetic"}, "notes_on_the_results": {"notes": ["In the calculated order, spins are parallel out to 5.76 Å, and opposed in all of the Ag–Ag pairs at 5.95 Å and in none at 7.45 Å. The real crystal's pattern can be another.", "These values may be far off, even in sign, since it is an insulator whose Ag has 4 of one spin's d orbitals, and 3 of the other's, over 80% full.", "Spin–orbit coupling is added to the collinear state by second variation. In r²SCAN the spin moments within atomic spheres are Ag ±0.37, F1 ±0.23, F2 ±0.24 μB. Without spin–orbit coupling, and on a rough k-mesh, the gap is about 0.7 eV.", "The easiest direction comes out as [304]. Spins along b cost 0.170 meV per magnetic atom more, and along [−0.27 0 1], the hardest, 0.201. The barrier between the first two is K = 0.193 MJ/m³. In our tests on insulators semilocal functionals have missed by as much as this K, so which direction is easiest is in some doubt.", "In meV per magnetic atom, the energy along b less that along [304] is made of +0.168 from spin–orbit coupling in second variation and +0.003 from the dipolar fields of every atom's moment, an anion's too (without a sample's shape). Half the change in each element's spin–orbit energy is Rb +0.000, K +0.000, Ag +0.192, F −0.014. That splits what two elements cause together equally between them, and would add up to the first part if second order were exact.", "The remaining notes are on the crystal's structure and ground state.", "Without a U, the gap in r²SCAN of a compound with moments on an open d shell can be several times too narrow."]}, "run_times": {"this_property": ["r²SCAN single point with force-theorem magnetic anisotropy, 2 runs (18 atoms, 64 k-points, spin-polarised): 56 s and 8.5 min (512-point k-mesh for the non-self-consistent bands) on 16 vCPUs.", "pymatgen, Ewald sums of magnetic dipoles: 1 s on 4 vCPUs (Intel Xeon).", "Together these used 2.5 vCPU-hours."]}}